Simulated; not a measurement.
{"formula": "C10H8CoN6O4S2", "space_group": "P-1", "property": "orbital make-up of the electronic states", "method": {"name": "r²SCAN+rVV10, with Löwdin's projections of the states", "program": "our DFT code", "known_error": "In our tests on 61 crystals, our DFT code and VASP agreed within 0.05 eV on a centre and 1 point on a share nine times in ten, but another choice of orbitals often changes a share by 10 to 60% of itself, and typically moves a centre by 0.1 eV, or by 0.3 for an early metal's d and 0.7 for a metal's p."}, "notes": ["Our DFT code projects the states on free atoms' orbitals, made orthogonal by Löwdin's method, and our own script averages over energy, so counts and shares are approximate.", "A shell's centre is the mean energy of the middle 80% of its filled states, over all its element's atoms, and its marks are the means around their 10% and 90% points. Its count includes its share of the bonds, so a formally empty shell has one too.", "Energies are from the valence-band top, and states are counted down to −12 eV. A shell may have gaps between its marks, so its centre is a mean and needn't be a level. Weight in a distant band can pull a mark far out, and the centre too.", "The shares of the highest filled and the lowest empty state are means over any states that are degenerate with them. Those within 0.3 eV can differ, since a flatter band nearby can outweigh that state.", "The rest of the states lies in shells that aren't named, such as most elements' outer s, or in no orbital, as between the atoms. Most metals' empty p shells aren't projected on, so their neighbours' counts and shares take in part of that weight.", "The remaining notes are on the crystal's structure and ground state.", "Without a U, the gap in r²SCAN+rVV10 of a compound with moments on an open d shell can be several times too narrow.", "r²SCAN+rVV10 can choose the wrong magnetic order, or give one to a crystal that really has none."], "caution": "Some of these results are doubtful; see the notes after them.", "values": {"filled_shells": {"Co 3d": {"electrons_per_atom": 7.2, "centre_eV": -2.28, "lower_mark_eV": -5.5, "upper_mark_eV": -0.3}, "C 2p": {"electrons_per_atom": 2.4, "centre_eV": -6.36, "lower_mark_eV": -10.3, "upper_mark_eV": -3.1}, "O 2p": {"electrons_per_atom": 4.5, "centre_eV": -4.56, "lower_mark_eV": -9.5, "upper_mark_eV": -1.9}, "N 2p": {"electrons_per_atom": 2.8, "centre_eV": -6.44, "lower_mark_eV": -10.0, "upper_mark_eV": -1.5}, "H 1s": {"electrons_per_atom": 0.6, "centre_eV": -7.78, "lower_mark_eV": -9.8, "upper_mark_eV": -6.5}, "S 3p": {"electrons_per_atom": 4.3, "centre_eV": -2.43, "lower_mark_eV": -6.2, "upper_mark_eV": -0.5}}, "shares_within_0.3_eV_of_the_valence_band_top_percent": {"Co 3d": 53, "S 3p": 30, "N 2p": 10, "O 2p": 3, "C 2p": 3, "the rest": 1}, "shares_within_0.3_eV_of_the_conduction_band_bottom_percent": {"N 2p": 36, "C 2p": 29, "Co 3d": 16, "O 2p": 14, "S 3p": 1, "the rest": 4}, "shares_of_the_highest_filled_state_percent": {"Co 3d": 43, "S 3p": 38, "N 2p": 14, "O 2p": 3, "C 2p": 2, "the rest": 1}, "shares_of_the_lowest_empty_state_percent": {"N 2p": 39, "C 2p": 32, "O 2p": 12, "Co 3d": 11, "S 3p": 1, "the rest": 4}}, "structure": {"cell": {"a": 6.831, "b": 6.985, "c": 7.998, "alpha": 83.85, "beta": 65.76, "gamma": 75.52}, "sites": [["Co", "1a", 0, 0, 0], ["C", "2i", 0.1689, 0.2953, 0.6756], ["C", "2i", 0.1898, 0.9072, 0.5187], ["C", "2i", 0.1962, 1.0053, 0.3597], ["C", "2i", 0.3402, 0.5448, 0.9332], ["C", "2i", 0.4261, 0.3526, 0.9655], ["O", "2i", 0.0121, 0.181, 0.1867], ["O", "2i", 0.3375, 0.8769, 0.9367], ["N", "2i", 0.0064, 0.0957, 0.3411], ["N", "2i", 0.0874, 0.2102, 0.8132], ["N", "2i", 0.4145, 0.6924, 0.9681], ["H", "2i", 0.2159, 0.5877, 0.8771], ["H", "2i", 0.3361, 0.8318, 0.5414], ["H", "2i", 0.3479, 0.0172, 0.2449], ["H", "2i", 0.3681, 0.2308, 0.9436], ["S", "2i", 0.2848, 0.4081, 0.4873]], "relaxed_in": "r²SCAN+rVV10", "starting_structure": "a measured one from the Crystallography Open Database"}, "ground_state": {"method": "r²SCAN+rVV10", "program": "our DFT code", "energy_above_hull_meV_per_atom": 480, "magnetic_order": "antiferromagnetic"}, "notes_on_the_results": {"notes": ["What a shell has below the lowest energy that is counted, as in the 2s bands of N, O and F, is left out, so its count can be short. That limit may run through a band here, so the marks and centres of C 2p may depend on it."]}, "run_times": {"this_property": ["Our DFT code, r²SCAN+rVV10 single point with density of states (62 atoms, 60 k-points, 280-point k-mesh for the density of states, spin-polarised): 9.0 min on 16 vCPUs (AMD EPYC)."]}}